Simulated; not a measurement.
{"formula": "LiYF4", "space_group": "I4_1/a", "property": "sound speeds, the Debye temperature, and rough estimates of the thermal conductivity", "method": {"name": "Christoffel's equation for sound, starting from the crystal as relaxed in r²SCAN+D3", "program": "dft", "run_in": "r²SCAN+D3", "by_quantity": ["Debye temperature, longitudinal speed of sound, transverse speed of sound: r²SCAN+D3, from the elastic constants"], "in_general": "The elastic constants, from strained cells in the ground state's own method, give the speeds and the Debye temperature. Cahill's model gives the conductivity of a glass, and Slack's formula a rough one for the crystal, with no scattering calculated and the anharmonicity guessed from Poisson's ratio. In our test on 51 measured crystals, with r²SCAN's elastic constants, Slack's was typically off by a factor of 2.6, either way. The ground state's own program gives the stresses. Our own scripts fit the elastic constants to them, and apply the published formulas."}, "structure": {"origin_choice": 2, "cell": {"a": 5.136, "c": 10.706}, "sites": [["Li", "4a", 0, 0.25, 0.125], ["Y", "4b", 0, 0.25, 0.625], ["F", "16f", 0.1635, 0.0295, 0.7939]], "relaxed_in": "r²SCAN+D3", "starting_structure": "a measured one from the Crystallography Open Database"}, "values": {"longitudinal_sound_speed_of_a_polycrystal_in_km/s": 5.77, "shear_sound_speed_of_a_polycrystal_in_km/s": 2.88, "Debye_mean_of_the_sound_speeds_in_km/s": 3.2, "highest_sound_speed_in_any_direction_in_km/s": 6.59, "lowest_sound_speed_in_any_direction_in_km/s": 1.85, "acoustic_impedance_of_a_polycrystal_in_MRayl": 23.3, "Debye_temperature_from_the_elastic_constants_in_K": 418, "least_lattice_thermal_conductivity_at_300_K_by_Cahill's_model_in_W/(m_K)": 1.07, "lattice_thermal_conductivity_at_300_K_by_Slack's_formula_in_W/(m_K)": 2.3}, "notes_on_the_results": {"notes": ["Sound, from the elastic constants by the DFT code's r²SCAN+D3: in a polycrystal 5.77 km/s lengthwise and 2.88 in shear, from a bulk modulus of 89.9 GPa, a shear modulus of 33.4 GPa and a density of 4.04 g/cm³. Its acoustic impedance is 23.3 MRayl.", "The three waves' speeds in km/s are 5.68, 3.19 and 2.28 along a; 6.59, 3.19 and 3.19 along c. Over all directions they range from 1.85 to 6.59.", "Debye temperature: 418 K, from a mean speed of 3.20 km/s, which is over the single crystal's directions and weights the slowest waves most.", "Cahill's model gives 1.07 W/(m K) at 300 K for the conductivity that its lattice would have as a glass, which is roughly the least that it could have.", "Slack's formula gives 2.3 W/(m K) at 300 K, for 12 atoms in the primitive cell and a Grüneisen parameter of 2.01, which is only guessed from Poisson's ratio, 0.33. No scattering of phonons was calculated."]}, "run_times": {"this_calculation": ["r²SCAN+D3 relaxation in a fixed cell for the elastic constants, 4 runs (12 atoms, 128 k-points): from 18 s to 28 s (both of those: 5 steps) on 16 vCPUs (AMD EPYC), summing to 95 s.", "r²SCAN+D3 relaxation in a fixed cell for the elastic constants (12 atoms, 128 k-points, 1 step): 9 s on 4 vCPUs (AMD EPYC).", "Together these used 26 vCPU-minutes."]}}